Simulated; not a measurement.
{"formula": "La2Zr2O7", "space_group": "Fd-3m", "property": "point defect", "of": {"defect": "Co on Zr's site"}, "method": {"name": "r²SCAN supercell at one k-point, searched from several starting structures in PBEsol, relaxed in VASP, given its energies by single points in our DFT code, corrected for its size, and set against HSE06's band edges", "program": "VASP 6.6.1 for the supercells' structures, with our DFT code for their energies, our DFT code for the band edges and the permittivity, and pydefect 0.10.1 for the correction", "known_error": "Twenty-nine levels of Ti to Cu, nearly all in tetrahedral semiconductors, were 0.2 eV from measured ones on average, but both in gaps of over 3.5 eV were 0.8 too high; formation energies were 0.5 eV off for Schottky and Frenkel pairs, nearly all in halides, and a like calculation of neutral oxygen vacancies was 0.8 eV off. All those tests but the oxygen vacancies' had VASP's energies for the supercells, and not our DFT code's. The cells weren't relaxed again in our DFT code, which would usually change the energies only slightly. A capture's relaxation and emission peak are more sensitive to that."}, "notes": ["Where Co has a partly filled d or f shell, its levels are less sure, since r²SCAN misplaces such a shell.", "The remaining notes are on the crystal's structure and ground state.", "The gap in r²SCAN is typically 20 to 30% too narrow, by our tests."], "caution": "The crystal's structure or ground state is in some doubt; see the notes after the results.", "values": {"host_band_gap_eV": 5.6, "stable_charges": [3, 2, 1, 0, -1, -2, -3], "further_charges_may_be_stable": true, "transition_levels": [{"charges": "+3/+2", "above_valence_band_eV": 0.88, "below_conduction_band_eV": 4.73}, {"charges": "+2/+1", "above_valence_band_eV": 0.97, "below_conduction_band_eV": 4.63}, {"charges": "+1/0", "above_valence_band_eV": 1.49, "below_conduction_band_eV": 4.11}, {"charges": "0/-1", "above_valence_band_eV": 2.15, "below_conduction_band_eV": 3.45}, {"charges": "-1/-2", "above_valence_band_eV": 2.92, "below_conduction_band_eV": 2.68}, {"charges": "-2/-3", "above_valence_band_eV": 4.82, "below_conduction_band_eV": 0.78}], "formation_energy_with_fermi_level_at_valence_band_top_eV": {"+3": -1.67, "+2": -0.79, "+1": 0.18, "0": 1.67, "-1": 3.82, "-2": 6.75, "-3": 11.57}, "formation_energy_with_fermi_level_in_mid_gap_eV": 1.02, "growth_for_these_energies": {"favours_the_defect": "most", "chemical_potentials_from_elements_at_0_K_eV": {"Co": -1.72, "Zr": -9.33}, "in_equilibrium_with": ["O₂ gas at 1000 K and 1 bar", "solid LaCoO₃ from the Materials Project"]}, "unpaired_electrons": {"+3": 4, "+2": 3, "+1": 2, "0": 1, "-1": 4, "-2": 3, "-3": 2}, "capture_of_a_carrier": {"charge_before": -2, "captures": "hole", "zero_phonon_line_eV": 2.92, "relaxation_energy_eV": 0.86, "mean_phonon_energy_meV": 62, "huang_rhys_factor": null, "classical_barrier_to_nonradiative_capture_eV": null, "emission_peak_if_radiative_eV": 2.07, "emission_width_at_300_K_eV": 0.59}}, "structure": {"origin_choice": 2, "cell": {"a": 10.814}, "sites": [["La", "16c", 0, 0, 0], ["Zr", "16d", 0.5, 0.5, 0.5], ["O", "8a", 0.125, 0.125, 0.125], ["O", "48f", 0.4184, 0.125, 0.125]], "relaxed_in": "r²SCAN", "starting_structure": "a measured one from the Crystallography Open Database"}, "ground_state": {"method": "r²SCAN", "program": "our DFT code", "energy_above_hull_meV_per_atom": 0, "magnetic_order": "none"}, "notes_on_the_results": {"notes": ["Charges from +3 to −3 were calculated, in a supercell of 88 atoms whose images lie 10.8 Å apart. There, at one mean-value k-point, away from Γ, VASP relaxed 33 defect structures with PBEsol, and then, with r²SCAN, the best at each charge that the defect held. A relaxation stops, often at its first step in the second functional, once it is predicted to gain under 4 meV more in the first or 8 meV in the second, and that gain is counted. One that runs out of steps may have up to 50 meV left. The size correction (after Kumagai and Oba) uses a static permittivity of 30.", "Aligned by the mean electrostatic potential, HSE06's valence-band top lies 0.73 eV below r²SCAN's, and its conduction-band bottom 0.32 eV above r²SCAN's, whose gap is 4.55 eV with the supercell's settings. Unless it is said below, a deep level stays put while those edges move, so its depth changes by that edge's shift.", "The formation energies and levels are from single points in our DFT code with r²SCAN, at the same k-point, on the structures that VASP relaxed: the perfect cell's and the defect's at charges of +3, +2, +1, 0, −1, −2 and −3. The elements' energies are our DFT code's too, as the chemical potentials are. The structures, the spins, the orbitals that decide which states count and the relaxation that follows a capture are VASP's. So are r²SCAN's own gap and band edges above, and the energy by which the perfect crystal traps a carrier, which therefore compares only roughly with the energies here.", "At a charge of −1, with four unpaired electrons and 80% of the atoms' spin on one Co, it has 6 O at 1.98 to 2.11 Å, where Zr had 6 O at 2.11 Å. At a charge of −2, with three unpaired electrons and 91% of the atoms' spin on one Co, it has 6 O at 2.14 to 2.17 Å, where Zr had 6 O at 2.11 Å. At a charge of 0, with one unpaired electron and 91% of the atoms' spin on one Co, it has 6 O at 1.92 to 1.96 Å, where Zr had 6 O at 2.11 Å. At a charge of +1, with two unpaired electrons and 85% of the atoms' spin on one Co, it has 6 O at 1.89 to 1.92 Å, where Zr had 6 O at 2.11 Å. At a charge of −3, with two unpaired electrons and 88% of the atoms' spin on one Co, it has 3 O at 2.05 Å, where Zr had 6 O at 2.11 Å (of which 3 O are now 2.55 Å away), and lies 0.5 Å off the site.", "At a charge of −2 the defect can capture a hole from the valence-band top, which frees 2.92 eV. The atoms then move, by 1.8 amu^½ Å in mass-weighted distance, and give 0.86 eV to phonons, so the emission peaks at 2.07 eV. Of that relaxation, 0.32 eV is the correction for the cell's size, mostly for the ions' polarisation beyond it. The motion and its forces are only those within the cell. By the forces that set off that motion, the phonons' mean energy is 62 meV. That makes the band 0.54 eV wide at half its height in the cold, and 0.59 eV at 300 K. The classical barrier to capture and the Huang–Rhys factor are too sensitive to the small forces that were left on the initial structure to be given. Any error in HSE06's gap passes into these energies. Stiff modes rule the phonons' mean energy, so a Huang–Rhys factor made from it would be a lower bound. This isn't the light of a transition within Co's own d or f shells, which wasn't calculated. The hole is taken from its band's edge, though by this method it first traps itself in this crystal, by 0.59 eV, which would lower the zero-phonon line by as much. In our tests in GaN, this method's emission peaks were 0.15 to 0.9 eV too low.", "O₂ is taken as no richer than at 1000 K and 1 bar, and all else is at 0 K. With the Fermi level less than 0.56 eV above the valence-band top, or less than 2.23 eV below the conduction-band bottom, its energy is below zero, so it would form until it had pushed the Fermi level back.", "By this method, the last electron at a charge of −3 is bound hardly more deeply, if at all, than one that traps itself in the perfect crystal, which gains perhaps 0.85 eV with its self-interaction avoided. So it may belong or pass to the host, and that charge may not be stable. The charge +2 is stable by only 0.05 eV, which is within this method's error, so it may not be stable at all. Its structure at a charge of +3 and +2 isn't described here, and may differ by bonds that are broken or made. No charge more positive than +3 was calculated, though it may reach one, so a level may be missing, and the formation energy too high. Only the nearest neighbours are listed, so longer bonds may be left out. HSE06 often makes so wide a gap too narrow, by a few tenths of an eV or, in the widest, by over 2 eV, so levels may lie further from one edge or both than is given, and one just inside the true gap may be missed. The edges' error also passes into the formation energies of charged states, and of those with a shallow or localised carrier.", "The remaining notes are on the crystal's structure and ground state.", "Learned potentials relaxed some other structures of this formula and put them higher, and DFT didn't calculate them, so one may still be lower."]}, "run_times": {"this_property": ["Our DFT code, r²SCAN single point, 9 runs: from 5 s (22 atoms, 3×3×3 k-mesh) to 7.5 min (88 atoms, 1 k-point, spin-polarised, charged cell) on 4 vCPUs, summing to 30 min.", "Our DFT code, HSE06 single point (22 atoms, 16 k-points): 23 s on 16 vCPUs (AMD EPYC).", "Our DFT code, r²SCAN single point with band energies (22 atoms, 4×4×4 k-mesh, bands at 4 k-points): 12 s on 4 vCPUs (AMD EPYC).", "Our DFT code, r²SCAN DFPT Γ-point phonons, permittivity and Born charges with their ground state (22 atoms, 3×3×3 k-mesh, further k-points of its own for the field's response): 35 s on 16 vCPUs (AMD EPYC).", "pydefect, finite-size charge corrections, 42 runs: 2 to 3 s each on 4 vCPUs, summing to 98 s.", "Its runs, timed or not, include those on the perfect crystal, and any on an element, but not those behind its hull of competing phases."]}}